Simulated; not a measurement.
{"formula": "CaB3O3(OH)5·4H2O", "space_group": "P2_1/c", "property": "the elastic constants, and the bulk, shear and Young's moduli", "method": {"name": "small strains, starting from the crystal as relaxed in r²SCAN", "program": "our DFT code", "run_in": "r²SCAN", "as_run": ["Our DFT code strained the relaxed crystal, in r²SCAN."], "in_general": "The cell is strained slightly along each independent direction, its atoms are relaxed, and the elastic constants are read from the stresses, in the ground state's own method and magnetic order. The moduli are Hill's means for a dense polycrystal at 0 K. They say how a perfect crystal gives at first, and nothing of when it yields or breaks. Our DFT code, VASP or ABINIT gives the forces and stresses, and our own scripts fit the constants to them. Outside our DFT code they also relax the atoms, and they correct VASP's stress for its cutoff.", "caveats": ["The moduli of chains, molecules or separate atoms can depend strongly on how dispersion forces are treated. In our tests on seven such crystals, rVV10 multiplied r²SCAN's bulk modulus by 1.0 to 2.1, most in a noble gas and least in those with hydrogen bonds."]}, "notes": ["Our DFT code strained the relaxed crystal, in r²SCAN.", "The moduli of chains, molecules or separate atoms can depend strongly on how dispersion forces are treated. In our tests on seven such crystals, rVV10 multiplied r²SCAN's bulk modulus by 1.0 to 2.1, most in a noble gas and least in those with hydrogen bonds."], "structure": {"cell": {"a": 8.321, "b": 12.025, "c": 10.568, "beta": 114.11}, "sites": [["Ca", "4e", 0.1541, 0.1323, 0.0323], ["H", "4e", 0.0194, 0.7056, 0.7851], ["H", "4e", 0.1898, 0.7392, 0.0174], ["H", "4e", 0.2258, -0.0285, 0.4501], ["H", "4e", 0.1707, 0.1186, 0.5879], ["H", "4e", 0.2988, 0.0908, 0.3221], ["H", "4e", 0.3328, 0.5981, 0.6408], ["H", "4e", 0.3353, 0.6102, 0.8305], ["H", "4e", 0.355, 0.1627, 0.6018], ["H", "4e", 0.392, 0.0962, 0.8939], ["H", "4e", 0.3531, 0.7358, 0.8072], ["H", "4e", 0.353, 0.217, 0.3346], ["H", "4e", 0.4291, 0.6192, 0.1689], ["H", "4e", 0.4881, 0.647, 0.4696], ["B", "4e", 0.018, 0.5364, 0.7582], ["B", "4e", 0.1776, 0.6026, 0.4306], ["B", "4e", 0.2222, 0.5694, 0.2123], ["O", "4e", -0.0119, 0.6519, 0.7102], ["O", "4e", 0.025, 0.5309, 0.366], ["O", "4e", 0.093, 0.0078, 0.6671], ["O", "4e", 0.1066, 0.7097, 0.4531], ["O", "4e", 0.2049, 0.5185, 0.8534], ["O", "4e", 0.2282, 0.1767, 0.5568], ["O", "4e", 0.2735, 0.621, 0.3385], ["O", "4e", 0.3054, 0.594, 0.1259], ["O", "4e", 0.2984, 0.5502, 0.5594], ["O", "4e", 0.3506, 0.1494, 0.2827], ["O", "4e", 0.3959, 0.1575, 0.9541], ["O", "4e", 0.4084, 0.6648, 0.8061]], "relaxed_in": "r²SCAN", "starting_structure": "one from the Crystallography Open Database (Clark, Acta Crystallographica, 1959, doi:10.1107/S0365110X59000457), to which we added H by geometry"}, "values": {"bulk_modulus_in_GPa": 30, "shear_modulus_in_GPa": 14, "Young's_modulus_in_GPa": 36}, "notes_on_the_results": {"notes": ["Elastic constants in GPa (atoms relaxed under strains of about 1%, x along a and y in the plane of a and b): C₁₁ = 56.0, C₁₂ = 15.6, C₁₃ = 20.7, C₂₂ = 47.0, C₂₃ = 22.6, C₃₃ = 51.3, C₄₄ = 19.8, C₅₅ = 9.6, C₆₆ = 13.6, C₁₅ = 0.9, C₂₅ = 0.4, C₃₅ = −7.9, C₄₆ = −2.3.", "A polycrystal, by Hill's mean: bulk modulus 29.9 GPa, shear modulus 13.7 GPa, Young's modulus 35.6 GPa, Poisson's ratio 0.30."]}, "run_times": {"this_calculation": ["Our DFT code, r²SCAN relaxation in a fixed cell for the elastic constants, 9 runs (116 atoms, 20 k-points): from 32 s (1 step) to 4.7 min (7 steps) on 16 vCPUs (Intel Xeon), summing to 28 min."]}}